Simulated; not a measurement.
{"material": "amorphous SiO₂/largely crystalline HfO₂ with an oxide layer of 75% Ga and 25% Ge", "family": "dipole layers between amorphous silica and largely crystalline hafnia", "design": {"dopant": "Ge", "codopant": "Ga", "share": 75}, "added_cations_1e14_per_cm2": {"Ga": 5.44, "Ge": 1.81}, "method": "Learned potentials made this structure. NEP89 quenched the two films, and PET-MAD relaxed them, and then, with every mass set to 25 u, melted the middle of the stack at 5000 K, held it at 3200 K for 4.5 ps, cooled it to 1400 K in 9 ps and then to 100 K, and relaxed it. r²SCAN at 500 eV (PAW, Γ point, dipole correction) then relaxed it for up to 12 steps, towards 0.12 eV/Å. Atoms tagged 0 stayed where the potentials put them, and those tagged 2 moved as one body. The undoped stacks' and crystalline oxides' values were calculated beforehand in the DFT code, with the same PAW files. A threshold shift is the vacuum step of a blank, which is the same stack with a layer of HfO₂, less this stack's.", "check_against_measurements": "This method missed its check: for six elements, differences between mean shifts were 0.32 V off, where 0.25 was allowed and predicting no change gives 0.44. That supports a large change's direction, and not its size. The other quantities are unchecked. No measured shift was compared for Ga. No measured shift was compared for Ge.", "limits": "There is no silicon channel, gate metal or fixed charge, and the layer was put at the interface by hand. The potentials have no explicit long-range electrostatics. PET-MAD's energies favour large dipoles more than r²SCAN's do, so it probably exaggerates differences between layers. The slab's free faces can set its gap. The melt's height is fixed by an assumed volume for each oxide, which the added thickness mostly repeats.", "note": "This is one small glass. Its step scatters from glass to glass by 0.6 to 1.2 V, depending on the layer, so only the mean of many is a prediction. A state's shares are as the DFT code divides it among the atoms, and another division would give other shares.", "zero_of_the_shifts": "The blank only adds HfO₂ to HfO₂, which should shift nothing, yet its vacuum step lies 0.26 ± 0.05 V from that of the stack with no layer, for an unknown cause. So the zero of these shifts is unsure by about that much, and those from the blank were mostly more negative than the measured ones.", "threshold_shift_of_all_cells_V": {"mean": 0.175, "standard_error": 0.072, "cells": 128, "mean_from_the_stack_with_no_layer": 0.44}, "r2SCAN": {"vacuum_step_hafnia_less_silica_eV": -2.474, "slab_gap_eV": 4.033, "highest_filled_state_shares": {"Si": 0.03, "O": 0.95, "Hf": 0.0, "Ga": 0.02, "Ge": 0.0}, "lowest_empty_state_shares": {"Si": 0.03, "O": 0.55, "Hf": 0.14, "Ga": 0.22, "Ge": 0.05}, "threshold_shift_V": 0.78, "largest_force_left_eV_per_angstrom": 0.111, "dopants": {"Ga": {"effective_coordination_number": 4.19, "oxygen_bond_angstrom": 1.886, "share_of_its_oxygens_on_Si": 0.5, "share_of_its_oxygens_on_Hf": 0.41}, "Ge": {"effective_coordination_number": 3.92, "oxygen_bond_angstrom": 1.755, "share_of_its_oxygens_on_Si": 0.38, "share_of_its_oxygens_on_Hf": 0.25}}, "Si_O_Si_bridges": 40, "oxygens_on_one_Si": 17, "O_O_bonds": 0}, "structure_from_the_learned_potentials": {"cell_angstrom": [10.5, 10.5, 29.0], "elements": "Si O O O O O Si O O O O O Si Si O Si O O O Si O O O Si O Si Si Si O O Si Si O Si Si Si O O O Si Si O Si O O Si O O O O O Si O Si O O O O Si O Si O Si O O O O O O O O O O O O O O O Hf Hf O O O O O Hf Hf Hf Hf O O O O O O O Hf O Hf Hf O Hf O Hf Hf O O O O O Hf O O O O O O Hf O O O Hf O O Hf Hf O Hf O O Hf O Hf Hf O Hf O O O O O O Hf Hf Ga O O O Ga O Ga Ge O O O O Ge O O Ga Ga Ga O O O", "tags": "110111110011111110000100100001110110001000001000001010101010001011100111111222121221212111212211212222212221112112122112121111122212212211122211111111111111111111111", "positions_angstrom": [[9.595, 2.583, 11.717], [2.583, 5.559, 10.744], [5.498, 1.942, 7.968], [1.661, 8.755, 13.546], [4.072, 9.67, 14.248], [3.908, 6.668, 12.727], [2.6, 6.766, 9.628], [2.152, 3.381, 15.158], [8.62, 5.064, 6.868], [3.021, 6.167, 8.174], [5.642, 1.66, 11.916], [6.936, 5.786, 11.951], [5.018, 8.686, 10.58], [6.311, 3.432, 15.984], [3.498, 4.135, 13.02], [10.322, 6.138, 13.3], [9.941, 9.885, 14.853], [2.45, 4.68, 5.965], [6.457, 4.384, 8.197], [3.416, 8.642, 6.429], [3.221, 0.674, 7.608], [8.191, 5.805, 9.511], [1.993, 8.897, 7.225], [6.089, 3.212, 7.146], [7.087, 1.976, 16.301], [8.752, 9.887, 7.49], [2.376, 6.126, 6.66], [6.188, 8.374, 7.98], [5.011, 3.895, 6.142], [3.75, 1.985, 10.087], [2.818, 5.467, 12.358], [4.334, 1.004, 11.219], [9.232, 0.253, 6.191], [8.326, 5.497, 11.124], [3.618, 3.369, 14.493], [0.744, 7.982, 7.752], [3.233, 3.182, 7.961], [9.786, 8.64, 7.663], [1.173, 7.523, 9.292], [7.53, 5.58, 7.984], [8.826, 3.444, 6.77], [0.48, 1.343, 7.808], [0.002, 1.269, 6.249], [3.533, 9.895, 5.399], [3.705, 7.823, 10.169], [3.462, 3.5, 6.362], [7.404, 2.807, 6.298], [4.726, 8.61, 7.362], [8.807, 0.345, 8.81], [3.287, 2.171, 5.455], [8.772, 3.932, 11.315], [3.953, 1.818, 8.51], [9.611, 2.236, 15.25], [2.821, 0.724, 6.002], [3.164, 0.606, 12.243], [9.991, 2.781, 5.842], [6.964, 3.136, 14.124], [9.069, 2.975, 8.312], [0.544, 8.7, 14.732], [6.768, 6.92, 7.562], [9.789, 1.638, 8.869], [0.836, 6.633, 6.822], [3.194, 0.54, 13.863], [7.237, 9.408, 7.316], [4.71, 10.238, 10.306], [10.22, 1.899, 10.38], [0.328, 2.751, 12.713], [3.229, 7.18, 5.748], [1.272, 0.677, 5.488], [10.164, 7.383, 14.327], [8.463, 1.573, 12.367], [6.225, 8.353, 9.569], [8.52, 7.142, 18.012], [8.777, 5.418, 19.933], [8.827, 1.813, 19.91], [9.918, 5.415, 23.552], [1.861, 5.421, 23.591], [7.429, 3.673, 21.783], [8.534, 0.424, 15.633], [0.713, 0.166, 23.172], [1.091, 0.348, 17.847], [9.956, 3.665, 21.594], [1.862, 8.915, 23.591], [3.479, 3.722, 18.025], [4.663, 5.427, 23.533], [10.242, 0.189, 19.375], [3.294, 8.92, 22.057], [10.18, 3.72, 19.449], [4.861, 3.706, 19.483], [3.535, 8.935, 19.808], [4.664, 1.926, 23.535], [8.811, 9.05, 19.859], [9.955, 7.167, 21.595], [4.704, 7.172, 21.574], [0.811, 1.934, 19.789], [4.842, 3.923, 15.451], [8.546, 5.423, 22.079], [0.74, 5.661, 19.322], [8.546, 1.923, 22.079], [0.714, 7.168, 23.174], [7.431, 7.175, 21.784], [5.954, 0.175, 23.166], [4.663, 8.924, 23.531], [2.353, 9.099, 17.778], [0.715, 3.667, 23.174], [2.175, 0.167, 21.773], [4.703, 3.67, 21.578], [1.04, 3.664, 17.949], [3.069, 6.969, 18.025], [3.504, 5.364, 19.976], [5.956, 3.674, 23.166], [6.115, 3.61, 17.746], [6.366, 0.209, 18.193], [7.103, 5.425, 23.596], [3.517, 1.919, 19.94], [2.178, 3.67, 21.776], [9.918, 8.923, 23.551], [7.509, 9.016, 18.179], [9.522, 6.35, 11.883], [1.865, 1.916, 23.591], [7.353, 9.285, 16.165], [5.956, 7.175, 23.163], [4.6, 8.793, 16.639], [5.737, 6.497, 17.47], [4.667, 7.082, 19.398], [7.465, 5.344, 18.17], [8.675, 3.661, 18.121], [3.295, 1.92, 22.059], [7.106, 1.926, 23.601], [7.428, 0.176, 21.785], [2.233, 2.008, 18.332], [7.103, 8.926, 23.597], [3.294, 5.422, 22.059], [4.836, 0.133, 19.463], [2.175, 7.17, 21.772], [8.546, 8.926, 22.077], [6.029, 8.601, 19.438], [8.853, 0.275, 17.749], [3.548, 0.352, 17.925], [4.702, 0.173, 21.578], [9.923, 1.917, 23.547], [9.954, 0.163, 21.592], [9.978, 7.192, 19.508], [7.424, 1.949, 18.404], [0.821, 2.324, 14.406], [1.769, 0.745, 14.546], [1.42, 5.881, 13.042], [3.351, 6.61, 15.3], [2.306, 5.21, 18.376], [6.908, 0.268, 14.204], [3.175, 7.915, 13.98], [6.889, 1.67, 13.101], [5.839, 7.506, 14.643], [6.007, 2.026, 19.804], [5.6, 8.531, 12.062], [1.362, 8.585, 16.151], [4.766, 7.097, 16.146], [6.065, 5.417, 19.643], [0.77, 8.715, 19.114], [5.848, 6.908, 12.827], [5.775, 9.419, 15.113], [8.644, 3.782, 14.838], [9.758, 4.874, 14.086], [7.451, 4.664, 16.004], [4.143, 1.817, 14.293]]}, "structure_after_r2SCAN": {"cell_angstrom": [10.5, 10.5, 29.0], "elements": "Si O O O O O Si O O O O O Si Si O Si O O O Si O O O Si O Si Si Si O O Si Si O Si Si Si O O O Si Si O Si O O Si O O O O O Si O Si O O O O Si O Si O Si O O O O O O O O O O O O O O O Hf Hf O O O O O Hf Hf Hf Hf O O O O O O O Hf O Hf Hf O Hf O Hf Hf O O O O O Hf O O O O O O Hf O O O Hf O O Hf Hf O Hf O O Hf O Hf Hf O Hf O O O O O O Hf Hf Ga O O O Ga O Ga Ge O O O O Ge O O Ga Ga Ga O O O", "tags": "110111110011111110000100100001110110001000001000001010101010001011100111111222121221212111212211212222212221112112122112121111122212212211122211111111111111111111111", "positions_angstrom": [[9.419, 2.551, 11.691], [2.42, 5.519, 10.713], [5.498, 1.942, 7.968], [1.369, 8.755, 13.427], [3.799, 9.614, 14.139], [3.705, 6.601, 12.708], [2.548, 6.735, 9.616], [1.898, 3.304, 15.182], [8.62, 5.064, 6.868], [3.021, 6.167, 8.174], [5.415, 1.688, 11.917], [6.737, 5.723, 11.906], [4.954, 8.66, 10.573], [6.03, 3.422, 15.888], [3.194, 4.053, 12.988], [10.118, 6.101, 13.31], [9.64, 9.897, 14.73], [2.45, 4.68, 5.965], [6.457, 4.384, 8.197], [3.416, 8.642, 6.429], [3.221, 0.674, 7.608], [8.137, 5.804, 9.52], [1.993, 8.897, 7.225], [6.089, 3.212, 7.146], [6.762, 1.957, 16.219], [8.752, 9.887, 7.49], [2.376, 6.126, 6.66], [6.188, 8.374, 7.98], [5.011, 3.895, 6.142], [3.649, 1.975, 10.065], [2.598, 5.417, 12.325], [4.141, 0.982, 11.212], [9.232, 0.253, 6.191], [8.151, 5.449, 11.116], [3.337, 3.311, 14.46], [0.744, 7.982, 7.752], [3.233, 3.182, 7.961], [9.786, 8.64, 7.663], [1.145, 7.522, 9.292], [7.53, 5.58, 7.984], [8.826, 3.444, 6.77], [0.48, 1.343, 7.808], [0.002, 1.269, 6.249], [3.533, 9.895, 5.399], [3.676, 7.746, 10.184], [3.462, 3.5, 6.362], [7.404, 2.807, 6.298], [4.726, 8.61, 7.362], [8.807, 0.345, 8.81], [3.287, 2.171, 5.455], [8.566, 3.879, 11.305], [3.953, 1.818, 8.51], [9.344, 2.209, 15.253], [2.821, 0.724, 6.002], [2.923, 0.632, 12.196], [9.991, 2.781, 5.842], [6.768, 3.131, 14.053], [9.069, 2.975, 8.312], [0.254, 8.724, 14.618], [6.768, 6.92, 7.562], [9.789, 1.638, 8.869], [0.836, 6.633, 6.822], [2.93, 0.503, 13.81], [7.237, 9.408, 7.316], [4.565, 10.199, 10.356], [10.149, 1.9, 10.399], [0.098, 2.759, 12.742], [3.229, 7.18, 5.748], [1.272, 0.677, 5.488], [9.907, 7.374, 14.287], [8.279, 1.515, 12.301], [6.184, 8.394, 9.574], [8.087, 7.133, 17.922], [8.332, 5.42, 19.843], [8.375, 1.789, 19.835], [9.44, 5.407, 23.448], [1.383, 5.412, 23.487], [6.951, 3.664, 21.679], [8.24, 0.406, 15.567], [0.235, 0.157, 23.068], [0.668, 0.343, 17.764], [9.478, 3.656, 21.491], [1.384, 8.906, 23.487], [3.079, 3.727, 17.912], [4.185, 5.418, 23.429], [9.805, 0.184, 19.282], [2.816, 8.911, 21.953], [9.763, 3.74, 19.36], [4.436, 3.698, 19.376], [3.085, 8.941, 19.712], [4.186, 1.918, 23.431], [8.351, 9.039, 19.768], [9.477, 7.158, 21.491], [4.226, 7.163, 21.471], [0.362, 1.952, 19.655], [4.583, 3.922, 15.334], [8.068, 5.414, 21.975], [0.302, 5.677, 19.236], [8.068, 1.914, 21.975], [0.236, 7.159, 23.07], [6.953, 7.166, 21.68], [5.476, 0.166, 23.063], [4.185, 8.916, 23.427], [1.932, 9.103, 17.716], [0.237, 3.658, 23.07], [1.697, 0.158, 21.669], [4.225, 3.662, 21.474], [0.637, 3.705, 17.857], [2.622, 6.987, 17.959], [3.048, 5.35, 19.875], [5.478, 3.665, 23.062], [5.742, 3.59, 17.648], [5.954, 0.2, 18.119], [6.625, 5.416, 23.492], [3.056, 1.911, 19.828], [1.7, 3.662, 21.672], [9.44, 8.915, 23.447], [7.06, 9.0, 18.085], [9.325, 6.284, 11.904], [1.387, 1.908, 23.487], [7.048, 9.276, 16.076], [5.478, 7.166, 23.06], [4.353, 8.792, 16.569], [5.322, 6.445, 17.399], [4.233, 7.067, 19.296], [7.054, 5.335, 18.09], [8.279, 3.643, 18.054], [2.817, 1.911, 21.955], [6.628, 1.918, 23.497], [6.95, 0.168, 21.681], [1.804, 2.014, 18.206], [6.625, 8.917, 23.493], [2.816, 5.413, 21.955], [4.399, 0.129, 19.356], [1.697, 7.161, 21.668], [8.068, 8.917, 21.974], [5.579, 8.587, 19.351], [8.451, 0.263, 17.679], [3.136, 0.35, 17.812], [4.224, 0.164, 21.474], [9.445, 1.908, 23.444], [9.476, 0.155, 21.488], [9.532, 7.198, 19.41], [7.003, 1.932, 18.327], [0.556, 2.27, 14.412], [1.509, 0.688, 14.51], [1.221, 5.89, 13.02], [3.02, 6.642, 15.238], [1.88, 5.218, 18.268], [6.663, 0.258, 14.12], [2.859, 7.874, 13.861], [6.71, 1.663, 13.03], [5.588, 7.453, 14.596], [5.558, 2.016, 19.709], [5.495, 8.479, 12.068], [1.044, 8.615, 16.046], [4.465, 7.111, 16.034], [5.625, 5.394, 19.565], [0.314, 8.72, 19.023], [5.637, 6.834, 12.785], [5.505, 9.392, 14.993], [8.412, 3.782, 14.827], [9.609, 4.856, 14.171], [7.155, 4.658, 15.942], [3.877, 1.762, 14.294]]}, "run_times": ["melt and quench of 2 cells with the learned potential PET-MAD, 64 runs (165 atoms): 2,608 to 5,691 s each on 4 vCPUs (AMD EPYC, Intel Xeon).", "r²SCAN relaxation, 128 runs (165 atoms): 103 to 816 s each on 16 vCPUs (AMD EPYC, Intel Xeon).", "HSE06 single point, 4 runs (165 atoms): 396 to 759 s each on 16 vCPUs (AMD EPYC)."]}